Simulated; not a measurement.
{"formula": "La2NiIrGe4", "space_group": "Amm2", "property": "Bader charges", "method": {"name": "r²SCAN, with Bader's analysis of the density", "program": "our DFT code", "known_error": "In our tests on over 100 crystals, our DFT code's and VASP's mean charges of an element differed by 0.01 e in the median, and by about 0.3 e at most, in perchlorates, where our DFT code's match a calculation with all the electrons."}, "notes": ["Sites are numbered by element in the order of the structure's list, and are given only where an element's atoms differ by 0.05 e or more.", "A Bader charge is not an oxidation state: in a salt it's usually smaller, and in an alloy it also counts how the atoms share the space.", "Our own script averages the atoms' charges, and gives any maximum of the density on a bond between two like atoms of a non-metal or metalloid to those atoms.", "Electrons between the atoms, as in an electride, count as an atom's unless the density has a maximum there.", "The values leave out spin–orbit coupling."], "structure": {"cell": {"a": 4.312, "b": 4.37, "c": 17.081}, "sites": [["La", "2a", 0, 0, 0], ["La", "2b", 0.5, 0, 0.2183], ["Ni", "2a", 0, 0, 0.7896], ["Ir", "2b", 0.5, 0, 0.4268], ["Ge", "2a", 0, 0, 0.3544], ["Ge", "2a", 0, 0, 0.6528], ["Ge", "2b", 0.5, 0, 0.5685], ["Ge", "2b", 0.5, 0, 0.854]], "relaxed_in": "r²SCAN", "starting_structure": "a calculated one from the Open Quantum Materials Database"}, "values": {"mean_charges_e": {"La": 1.55, "Ni": -0.47, "Ir": -1.26, "Ge": -0.34}, "charges_of_unlike_sites_e": {"La1": 1.58, "La2": 1.52, "Ge1": -0.01, "Ge2": -0.74, "Ge3": -0.58, "Ge4": -0.04}, "mean_basin_volumes_Å3": {"La": 21.8, "Ni": 14.8, "Ir": 22.6, "Ge": 20.0}}, "ground_state": {"method": "r²SCAN", "program": "our DFT code", "energy_above_hull_meV_per_atom": 7, "magnetic_order": "none"}, "run_times": {"this_property": ["Our DFT code, r²SCAN single point with Bader charges (8 atoms, 512 k-points): 62 s on 4 vCPUs (AMD EPYC)."]}}